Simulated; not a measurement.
{"formula": "Ag2Au3In2", "space_group": "C2/m", "property": "orbital make-up of the electronic states", "method": {"name": "r²SCAN, with Löwdin's projections of the states", "program": "our DFT code", "known_error": "In our tests on 61 crystals, our DFT code and VASP agreed within 0.05 eV on a centre and 1 point on a share nine times in ten, but another choice of orbitals often changes a share by 10 to 60% of itself, and typically moves a centre by 0.1 eV, or by 0.3 for an early metal's d and 0.7 for a metal's p."}, "notes": ["Our DFT code projects the states on free atoms' orbitals, made orthogonal by Löwdin's method, and our own script averages over energy, so counts and shares are approximate.", "A shell's centre is the mean energy of the middle 80% of its filled states, over all its element's atoms, and its marks are the means around their 10% and 90% points. Its count includes its share of the bonds, so a formally empty shell has one too.", "Energies are from the Fermi level, and states are counted down to −12 eV, or −17 for In 5s and In 5p. A shell may have gaps between its marks, so its centre is a mean and needn't be a level. Weight in a distant band can pull a mark far out, and the centre too.", "Densities of states are of both spins, and are converged to about 5%, except beside narrow peaks and in dips. Those at the Fermi level are averaged over about 0.1 eV, so beside a steep edge they take in its tail.", "The rest of the states lies in shells that aren't named, such as most elements' outer s, or in no orbital, as between the atoms. Most metals' empty p shells aren't projected on, so their neighbours' counts and shares take in part of that weight.", "These states are calculated without spin–orbit coupling, which would split Au 5d and In 5p."], "values": {"filled_shells": {"Ag 4d": {"electrons_per_atom": 9.8, "centre_eV": -4.83, "lower_mark_eV": -6.1, "upper_mark_eV": -3.5}, "Au 5d": {"electrons_per_atom": 9.7, "centre_eV": -4.75, "lower_mark_eV": -6.3, "upper_mark_eV": -3.2}, "In 5s": {"electrons_per_atom": 1.4, "centre_eV": -5.71, "lower_mark_eV": -8.9, "upper_mark_eV": -1.1}, "In 5p": {"electrons_per_atom": 2.3, "centre_eV": -3.77, "lower_mark_eV": -7.5, "upper_mark_eV": -0.6}}, "states_at_the_fermi_level_per_eV_per_atom": 0.29, "mean_states_per_eV_per_atom_in_ranges_from_the_fermi_level": {"−1.5 to 0 eV": 0.29, "−0.3 to 0 eV": 0.28, "0 to 0.3 eV": 0.27, "0 to 1.5 eV": 0.31}, "shares_at_the_fermi_level_percent": {"In 5p": 37, "In 5s": 13, "Au 5d": 11, "Ag 4d": 5, "the rest": 34}, "states_at_the_fermi_level_per_eV_per_atom_of_its_element": {"Ag 4d": 0.051, "Au 5d": 0.071, "In 5s": 0.13, "In 5p": 0.37}}, "structure": {"cell": {"a": 12.919, "b": 3.254, "c": 7.148, "beta": 114.52}, "sites": [["Ag", "4i", 0.3877, 0, 0.2126], ["Au", "2a", 0, 0, 0], ["Au", "4i", 0.092, 0, 0.4379], ["In", "4i", 0.3033, 0, 0.7669]], "relaxed_in": "r²SCAN", "starting_structure": "a calculated one from the Alexandria database"}, "ground_state": {"method": "r²SCAN", "program": "our DFT code", "energy_above_hull_meV_per_atom": 75, "magnetic_order": "none"}, "notes_on_the_results": {"notes": ["Within 1.5 eV of the Fermi level the density of states, per eV and atom and averaged over about 0.1 eV, is highest (0.33) at +1.10 eV. Within 1.5 eV of the Fermi level it is lowest (0.27) at +0.15 eV."]}, "run_times": {"this_property": ["Our DFT code, r²SCAN single point with density of states (7 atoms, 726 k-points, 4,410-point k-mesh for the density of states): 87 s on 16 vCPUs (Intel Xeon)."]}}